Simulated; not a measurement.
{"formula": "Ag2CdSiSe2S2", "space_group": "C2", "property": "point defect", "of": {"defect": "S vacancy"}, "method": {"name": "r²SCAN supercell at one k-point, searched from several starting structures in PBEsol, corrected for its size, and set against HSE06's band edges", "program": "VASP 6.6.1, with our DFT code for the band edges and the permittivity, and pydefect 0.10.1 for the correction", "known_error": "Seven anion vacancies' levels were 0.6 eV from measured ones on average; formation energies were 0.5 eV off for Schottky and Frenkel pairs, nearly all in halides, and a like calculation of neutral oxygen vacancies was 0.8 eV off."}, "notes": ["Charges from +2 to −2 were calculated, in a supercell of 48 atoms whose images lie 10.8 Å apart. There, at one mean-value k-point, away from Γ, VASP relaxed 14 defect structures with PBEsol, and then, with r²SCAN, the best at each charge that the defect held. A relaxation stops, often at its first step in the second functional, once it is predicted to gain under 4 meV more in the first or 8 meV in the second, and that gain is counted. One that runs out of steps may have up to 50 meV left. The size correction (after Kumagai and Oba) uses a static permittivity of 8.7 to 10.2 by axis.", "The remaining notes are on the crystal's structure and ground state.", "r²SCAN puts Cu's and Ag's filled d levels too high, so such a compound's gap is typically 0.6 to 1.1 eV too narrow, and can close."], "caution": "Some of these results are doubtful; see the notes after them.", "values": {"host_band_gap_eV": 1.72, "stable_charges": [2, 0, -1], "transition_levels": [{"charges": "+2/0", "above_valence_band_eV": 0.32, "below_conduction_band_eV": 1.4}, {"charges": "0/-1", "above_valence_band_eV": 1.51, "below_conduction_band_eV": 0.2}], "formation_energy_with_fermi_level_at_valence_band_top_eV": {"+2": 0.99, "+1": 1.92, "0": 1.63, "-1": 3.14, "-2": 5.0}, "formation_energy_with_fermi_level_in_mid_gap_eV": 1.63, "growth_for_these_energies": {"favours_the_defect": "most", "chemical_potentials_from_elements_at_0_K_eV": {"S": -0.63}, "in_equilibrium_with": ["the phases into which the crystal would decompose, in its place", "elemental Ag", "solid CdSe from the Materials Project", "solid SiS₂ from the Materials Project", "solid Ag₈SiSe₆ from Alexandria", "solid Ag₂CdSiS₄ (structure by analogy)"]}, "opposite_growth": {"chemical_potentials_from_elements_at_0_K_eV": {"S": -0.2}, "in_equilibrium_with": ["the phases into which the crystal would decompose, in its place", "solid CdSe from the Materials Project", "solid SiS₂ from the Materials Project", "solid Ag₈SiSe₆ from Alexandria", "solid Ag₂CdSiS₄ (structure by analogy)", "solid AgSe₂ (structure by analogy)"], "adds_to_formation_energy_eV": 0.43}, "unpaired_electrons": {"+2": 0, "0": 0, "-1": 1}, "capture_of_a_carrier": {"charge_before": -1, "captures": "hole", "zero_phonon_line_eV": 1.51, "relaxation_energy_eV": 0.36, "mean_phonon_energy_meV": 20, "huang_rhys_factor": null, "classical_barrier_to_nonradiative_capture_eV": 0.91, "emission_peak_if_radiative_eV": 1.15, "emission_width_at_300_K_eV": 0.33}}, "structure": {"cell": {"a": 13.061, "b": 5.675, "c": 5.685, "beta": 115.06}, "sites": [["Ag", "4c", 0.2498, 0, 0.2875], ["Cd", "2a", 0, 0.5184, 0], ["Si", "2b", 0, 0.0255, 0.5], ["Se", "4c", 0.1207, 0.7959, 0.8344], ["S", "4c", 0.1065, 0.2337, 0.3819]], "relaxed_in": "r²SCAN", "starting_structure": "a calculated one from the Open Quantum Materials Database"}, "ground_state": {"method": "r²SCAN", "program": "our DFT code", "energy_above_hull_meV_per_atom": 33, "magnetic_order": "none"}, "notes_on_the_results": {"notes": ["Aligned by the mean electrostatic potential, HSE06's valence-band top lies 0.44 eV below r²SCAN's, and its conduction-band bottom 0.20 eV above r²SCAN's, whose gap is 1.08 eV with the supercell's settings. Unless it is said below, a deep level stays put while those edges move, so its depth changes by that edge's shift.", "The level (+2/0) takes more than one electron at once (negative U), and there the charge +1 lies 0.61 eV higher.", "At a charge of +2, its nearest Si (at first 2.14 Å away) moves about 0.75 Å outwards, its 2 nearest Ag (at first 2.52 Å away) move about 0.8 Å outwards, and its nearest Cd (at first 2.59 Å away) moves about 0.7 Å outwards. At a charge of 0, one Ag atom nearby moves 1.4 Å towards the site, and then has 1 Si at 2.64 Å, 2 Se at 2.65 to 3.17 Å, 1 Ag at 2.66 Å and 1 Cd at 3.08 Å, while one other Ag atom moves 1.2 Å towards the site. At a charge of −1, with one unpaired electron and 55% of the atoms' spin on one Si, two Ag and one Cd, one Ag atom nearby moves 1.7 Å towards the site, and then has 1 Si at 2.48 Å, 1 Ag at 2.74 Å, 1 Se at 2.74 Å and 1 Cd at 2.78 Å, while one other Ag atom moves 0.9 Å.", "These energies put the crystal 33 meV per atom above its competing phases of other formulas, so it is taken as level with them, which narrows the chemical potentials' range or fixes them.", "At a charge of −1 the defect can capture a hole from the valence-band top, which frees 1.51 eV. The atoms then move, by 13.7 amu^½ Å in mass-weighted distance, and give 0.36 eV to phonons, so the emission peaks at 1.15 eV. Of that relaxation, 0.08 eV is the correction for the cell's size, mostly for the ions' polarisation beyond it. The motion and its forces are only those within the cell. By the forces that set off that motion, the phonons' mean energy is 20 meV, and so the Huang–Rhys factor is 18. That makes the band 0.20 eV wide at half its height in the cold, and 0.33 eV at 300 K. The two states' parabolas cross 0.91 eV up, which is the classical barrier to capture without light. Any error in HSE06's gap passes into these energies. Stiff modes rule the phonons' mean energy, and far softer ones the atoms' motion, so that Huang–Rhys factor can't be trusted. In our tests in GaN, this method's emission peaks were 0.15 to 0.9 eV too low.", "Not every starting structure settled in the search for a distortion that traps an electron at a charge of +2, so a lower state at a charge of +1 may have been missed.", "These further numbers aren't settled. At a charge of +1 the search for a trapped electron found one that is bound by 0.88 eV, but only 19% of it lies on its leading atom. The distortion that traps the electron costs 0.54 eV, so that its light would peak at 0.29 eV.", "The level (+2/0) lies inside r²SCAN's own valence band, and would leave the gap if it moved with that edge to HSE06's. Only the nearest neighbours are listed, so longer bonds may be left out."]}, "run_times": {"this_property": ["Our DFT code, r²SCAN single point (8 atoms, 48 k-points): 9 s on 4 vCPUs (Intel Xeon 6975P-C).", "Our DFT code, HSE06 single point with band energies (8 atoms, 75 k-points, bands at 2 k-points): 75 s on 16 vCPUs (AMD EPYC).", "Our DFT code, r²SCAN single point with band energies (8 atoms, 5×5×5 k-mesh, bands at 4 k-points): 21 s on 4 vCPUs (AMD EPYC).", "Our DFT code, r²SCAN DFPT Γ-point phonons, permittivity and Born charges with their ground state (8 atoms, 128 k-points, further k-points of its own for the field's response): 4.7 min on 16 vCPUs (Intel Xeon).", "pydefect, finite-size charge corrections, 23 runs: 2 to 4 s each on 4 vCPUs (AMD EPYC), summing to 73 s.", "Its runs, timed or not, include those on the perfect crystal, and any on an element, but not those behind its hull of competing phases."]}}